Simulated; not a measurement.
{"formula": "Li4Mn3SnO8", "space_group": "C2/m", "property": "effective masses", "method": {"name": "r²SCAN+U without spin–orbit coupling or phonons, as the bare bands' conductivity masses, averaged over each edge's carriers at 300 K", "program": "The DFT code and BoltzTraP2 26.3.1"}, "notes": ["A carrier's mass is the harmonic mean over directions.", "The distance to the next band is the least at one k-point, among the states within 0.1 eV of the edge.", "The moments are held in their order, which a real crystal may have lost at 300 K. Another order, even of nearly the same energy, can halve or double a heavy mass.", "Values are capped at 50 mₑ. A heavier mass is only rough, and the interpolation's noise can make it far too light.", "The calculated cell is nearly 8 copies of a smaller one. That folds the bands, so the next band can be the same one, brought from another wavevector.", "These masses can depend strongly on the U, and with the same U two codes differed by a quarter in one of our tests. Real carriers in such a crystal may hop as small polarons, which are left out.", "The remaining notes are on the crystal's structure and ground state.", "In our tests on oxides, the gap in r²SCAN with a U missed measured ones by 0.5 eV on average, and was about as often too wide as too narrow.", "r²SCAN+U can choose the wrong magnetic order, or give one to a crystal that really has none."], "caution": "Some of these results are doubtful; see the notes after them.", "structure": {"cell": {"a": 10.219, "b": 6.153, "c": 6.084, "beta": 125.09}, "sites": [["Li", "2a", 0, 0, 0], ["Li", "2b", 0, 0.5, 0], ["Li", "4f", 0.25, 0.25, 0.5], ["Mn", "2c", 0, 0, 0.5], ["Mn", "4e", 0.25, 0.25, 0], ["Sn", "2d", 0, 0.5, 0.5], ["O", "4i", 0.2539, 0, 0.8051], ["O", "4i", 0.2561, 0, 0.2814], ["O", "8j", 0.0153, 0.2594, 0.7566]], "relaxed_in": "r²SCAN+U (U = 1.7 eV on Mn)", "starting_structure": "a calculated one from the Materials Project"}, "values": {"electron_mass_mₑ": 4.3, "electron_masses_by_direction_mₑ": {"at 17° from the normal to the ab plane": 2.5, "along b": 3.6, "at 17° from a": "over 50"}, "electron_density_of_states_mass_mₑ": 4.6, "effective_density_of_conduction_states_at_300_K_per_cm3": 2.5e+20, "distance_to_the_next_conduction_band_of_its_spin_eV": 0.27, "hole_mass_mₑ": 4.0, "hole_masses_by_direction_mₑ": {"at 18° from the normal to the ab plane": 1.9, "along b": 4.6, "at 18° from a": "over 50"}, "hole_density_of_states_mass_mₑ": 10, "effective_density_of_valence_states_at_300_K_per_cm3": 8.5e+20, "distance_to_the_next_valence_band_of_its_spin_eV": 0.17}, "ground_state": {"method": "r²SCAN+U", "program": "dft", "energy_above_hull_meV_per_atom": 48, "magnetic_order": "antiferromagnetic", "kind_of_order_is_decided_in_this_method": false}, "notes_on_the_results": {"notes": ["Electrons: 2.46 mₑ at 17° from the normal to the ab plane, 3.62 along b and 120 at 17° from a, with a harmonic mean of 4.34. Their density-of-states mass, with all bands and valleys, is 4.63 mₑ. At the edge's own wavevector, the next band of its spin lies 0.53 eV higher. Among the states within 0.1 eV of the edge, that vertical distance falls to about 0.27 eV.", "Holes: 1.88 mₑ at 18° from the normal to the ab plane, 4.64 along b and 1300 at 18° from a, with a harmonic mean of 4.02. Their density-of-states mass, with all bands and valleys, is 10.4 mₑ. At the edge's own wavevector, the next band of its spin lies 0.30 eV lower. Among the states within 0.1 eV of the edge, that vertical distance falls to about 0.17 eV.", "The gap of these bands, 0.81 eV, is well under HSE06's, 2.10, but HSE06 can overstate the gaps of such compounds, so either may be the nearer.", "The remaining notes are on the crystal's structure and ground state.", "The magnetic order is undecided, since the lowest states are too close to rank with confidence.", "The gap depends on the order: in r²SCAN+U and on the same k-points, another state, with a net moment of 3.0 μB per formula unit, has a gap that is 0.13 eV narrower."], "on_the_method": {"known_error": "We have no test on magnets or on bands as narrow as its electrons' and holes', whose masses depend strongly on the functional and the U, and whose real carriers often hop as small polarons."}}, "run_times": {"this_property": ["r²SCAN+U single point with band energies, 5 runs (32 atoms, 120 k-points, spin-polarised): from 49 s (bands at 60 k-points) to 2.8 min (bands at 320 k-points) on 16 vCPUs (Intel Xeon), summing to 8.8 min.", "BoltzTraP2, band interpolation and Boltzmann transport (32 atoms, 8 bands, 576 irreducible k-points): 11 s on 4 vCPUs (AMD EPYC).", "Together these used 2.4 vCPU-hours."]}}